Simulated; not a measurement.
{"material": "GaN with Mg on 16.7% of the cation sites and Ti on 16.7% of the cation sites, as a (0001) film at 0% biaxial strain", "series": ["GaN with n Mg on cation sites and n Ti on cation sites, in a cell of 48 formula units, as a film at 0% strain: the number n changes", "GaN with 8 X on cation sites and 8 Ti on cation sites, in a cell of 48 formula units, as a film at 0% strain: the element X changes", "GaN with 8 Mg on cation sites and 8 X on cation sites, in a cell of 48 formula units, as a film at 0% strain: the element X changes", "GaN with 8 Mg on cation sites and 8 Ti on cation sites, in a cell of 48 formula units, as a film: the strain changes"], "method": "Plane-wave PAW DFT in our DFT code, with static nuclei, in a neutral periodic cell of 48 formula units, Ga32Mg8Ti8N48. Structures were searched with the learned potential PET-MAD, which also proposed the steps, and relaxed on r²SCAN+rVV10's forces at the k-point (¼, ¼, ¼). Values in r²SCAN, PBEsol and LDA are each relaxed again in that functional, on its own lattice, and HSE06's are single points on the r²SCAN+rVV10 structures. Energies, gaps and charges are taken on four k-points that include Γ, after a search for lower electronic states, which also tries spin in the main method, and in the others if the gap is narrow. A gap is between the last filled and the first empty level there, a defect's included. The smooth cutoff is centred at 570 eV, or 510 eV in HSE06. The film is a bulk cell with no surfaces, whose plane is held at this strain from the same composition's stress-free wurtzite phase (positive is tensile). Its height is free. The cations are in one fixed quasi-random arrangement. Coordinations are Hoppe's effective ones, with their weighted bond lengths. The layered structure is the wurtzite's own cell, relaxed with each column's mean buckling held at zero, so it needn't be a minimum. Two cells' levels are lined up by the mean electrostatic potential at their N atoms. There is no vibrational, surface or interface energy.", "known_errors": ["The checks against measurements give mean differences, for r²SCAN+rVV10 unless another method is named. Our marks were set beforehand. A value's is in brackets, and changes between compositions or stresses have to be within 50% of their size, with 80% going the right way.", "The lattice constant a, against AlScN and GaScN films: 0.8% off on 13 values (mark 1%); the changes are 31% off; 9 of 9 go the right way. This met our marks.", "The ratio c/a, against AlScN, AlBN, GaScN and ZnMgO films: 0.9% off on 20 values (mark 1.5%); the changes are 33% off; 12 of 12 go the right way. This met our marks.", "The HSE06 gap, against AlScN, AlBN, AlYN and ZnMgO films: 12% off on 13 values (mark 10%); the changes are 39% off; 7 of 8 go the right way. This missed our marks.", "The dopant's share past which rock salt is lower than wurtzite, against where it first appears in films: 33% off on 4 values (mark 25%). This missed our marks. It's 49% against 35 to 40% in AlScN, 37% against 58% in ZnMgO, and 19% against 30% in AlCrN.", "Other dopants weren't checked, nor the effects of vacancies or strain.", "VASP's r²SCAN+rVV10 differs by 1% on 7 energies (of 339 meV per formula unit on average).", "In undoped crystals, on 33 energies (of 350 meV per formula unit on average), the differences from the RPA are 3% for r²SCAN+rVV10, 5% for r²SCAN, 9% for PBEsol, 6% for LDA and 4% for HSE06.", "A doped cell's stress-free phases are searched twice, the second time harder. So a lower form may remain.", "Another quasi-random arrangement of the dopants changed 36 energies between phases by 5% on average, and 27 meV per formula unit at most."], "energy_over_the_wurtzite_phase_meV_per_formula_unit": {"layered hexagonal (held flat)": {"r²SCAN+rVV10": 373.1, "r²SCAN": 375.5, "PBEsol": 351.6, "LDA": 362.9, "HSE06": 382.1, "methods_agree_on_the_sign": "yes"}}, "lowest_of_these": {"r²SCAN+rVV10": "wurtzite", "r²SCAN": "wurtzite", "PBEsol": "wurtzite", "LDA": "wurtzite", "HSE06": "wurtzite"}, "changes": {"from": "GaN with Mg on 16.7% of the cation sites and Ti on 16.7% of the cation sites, stress-free", "the layered hexagonal (held flat) phase's energy over the wurtzite phase's, in meV per formula unit": {"r²SCAN+rVV10": 124.8, "r²SCAN": 115.9, "PBEsol": 120.0, "LDA": 129.9, "HSE06": 122.7, "methods_agree_on_the_sign": "yes"}, "the wurtzite phase's gap, in eV": {"r²SCAN+rVV10": 0.0, "r²SCAN": 0.0, "PBEsol": 0.0, "LDA": 0.01, "HSE06": 0.0, "methods_agree_on_the_sign": "too close to tell"}, "the wurtzite phase's last filled and first empty levels, in eV": {"HSE06": [0.0, 0.0]}}, "phases": {"wurtzite": {"search": "PET-MAD relaxed 17 starts, of which 17 kept this phase, and r²SCAN+rVV10 refined 1.", "r²SCAN+rVV10": {"a_A": 3.229, "c_A": 5.176, "c_over_a": 1.603, "mean_u": 0.3807, "least_and_most_buckling_of_a_column_A": [0.53, 0.68], "volume_per_cation_site_A3": 23.37, "by_element": {"Ga": {"coordination": 3.9, "bond_A": 1.947, "bader_charge_e": 1.65}, "Mg": {"coordination": 3.9, "bond_A": 2.053, "bader_charge_e": 1.7}, "Ti": {"coordination": 3.9, "bond_A": 1.924, "bader_charge_e": 2.04}, "N": {"coordination": 3.9, "bond_A": 1.957, "bader_charge_e": -1.73}}, "mean_stress_in_the_plane_GPa": 0.0}, "r²SCAN": {"a_A": 3.235, "c_A": 5.188}, "PBEsol": {"a_A": 3.233, "c_A": 5.184}, "LDA": {"a_A": 3.203, "c_A": 5.137}, "gap_eV": {"r²SCAN+rVV10": 1.85, "r²SCAN": 1.86, "PBEsol": 1.57, "LDA": 1.54, "HSE06": 2.75}}, "layered hexagonal (held flat)": {"r²SCAN+rVV10": {"a_A": 3.229, "c_A": 4.795, "c_over_a": 1.485, "mean_u": 0.5, "least_and_most_buckling_of_a_column_A": [0.0, 0.0], "volume_per_cation_site_A3": 21.65, "by_element": {"Ga": {"coordination": 3.2, "bond_A": 1.863, "bader_charge_e": 1.69}, "Mg": {"coordination": 3.6, "bond_A": 1.98, "bader_charge_e": 1.7}, "Ti": {"coordination": 3.7, "bond_A": 1.897, "bader_charge_e": 2.04}, "N": {"coordination": 3.3, "bond_A": 1.884, "bader_charge_e": -1.75}}, "mean_stress_in_the_plane_GPa": -21.5}, "r²SCAN": {"a_A": 3.235, "c_A": 4.833}, "PBEsol": {"a_A": 3.233, "c_A": 4.804}, "LDA": {"a_A": 3.203, "c_A": 4.748}, "gap_eV": {"r²SCAN+rVV10": 1.32, "r²SCAN": 1.34, "PBEsol": 1.06, "LDA": 1.03, "HSE06": 2.19}, "last_filled_and_first_empty_levels'_shifts_from_the_wurtzite_phase_eV": {"HSE06": [0.43, -0.13]}}}, "r²SCAN+rVV10_structure_of_the_wurtzite_phase": {"cell_A": [[9.687, 0.0, 0.0], [0.0, 11.185, 0.0], [0.0, 0.0, 10.352]], "fractional_positions": {"Ga": "0.9959 0.9998 0.9986; 0.1683 0.2458 0.0031; 0.0042 0.1635 0.2512; 0.9972 0.0015 0.5037; 0.1677 0.2488 0.5042; 0.0010 0.1676 0.7501; 0.1654 0.4135 0.7463; 0.9941 0.6686 0.2534; 0.1659 0.9230 0.2513; 0.0003 0.4980 0.5057; 0.9956 0.6672 0.7450; 0.1672 0.9201 0.7484; 0.3302 0.1645 0.2531; 0.5006 0.4119 0.2543; 0.5006 0.2456 0.5060; 0.3340 0.5008 0.0018; 0.5036 0.7517 0.9922; 0.5023 0.9241 0.2538; 0.5083 0.7562 0.5041; 0.4995 0.9145 0.7519; 0.8344 0.2458 0.9972; 0.6656 0.1628 0.2528; 0.6666 0.9996 0.5033; 0.8339 0.2451 0.5027; 0.6650 0.1665 0.7472; 0.8312 0.4147 0.7467; 0.6631 0.4994 0.9957; 0.8307 0.9216 0.2533; 0.6694 0.4993 0.5044; 0.8323 0.7545 0.5042; 0.6677 0.6666 0.7505; 0.8345 0.9207 0.7542", "Mg": "0.1679 0.4128 0.2494; 0.3363 0.9987 0.9961; 0.3355 0.0009 0.5012; 0.3352 0.1640 0.7473; 0.5013 0.4156 0.7458; 0.3339 0.6699 0.7479; 0.6671 0.9996 0.9958; 0.8293 0.7544 0.9953", "Ti": "0.9994 0.4989 0.9953; 0.1637 0.7511 0.9986; 0.1634 0.7521 0.4985; 0.4992 0.2515 0.9983; 0.3360 0.6683 0.2433; 0.3315 0.4981 0.4997; 0.8347 0.4134 0.2481; 0.6690 0.6670 0.2487", "N": "0.9982 0.9988 0.1899; 0.1652 0.2425 0.1884; 0.0003 0.1664 0.4393; 0.1662 0.4201 0.4469; 0.0006 0.0027 0.6897; 0.1586 0.2528 0.6897; 0.0018 0.1681 0.9402; 0.1657 0.4181 0.9433; 0.9905 0.5042 0.1838; 0.1634 0.7486 0.1917; 0.9977 0.6646 0.4417; 0.1544 0.9095 0.4386; 0.9979 0.5001 0.6933; 0.1550 0.7530 0.6799; 0.0068 0.6592 0.9368; 0.1578 0.9080 0.9400; 0.3332 0.9978 0.1988; 0.5010 0.2497 0.1907; 0.3329 0.1765 0.4386; 0.5032 0.4183 0.4418; 0.3328 0.9896 0.6962; 0.5082 0.2467 0.6867; 0.3377 0.1776 0.9478; 0.4966 0.4181 0.9495; 0.3431 0.5063 0.1943; 0.5034 0.7493 0.1926; 0.3344 0.6685 0.4335; 0.5095 0.9130 0.4380; 0.3235 0.4981 0.6776; 0.5097 0.7491 0.6859; 0.3279 0.6679 0.9535; 0.5020 0.9076 0.9365; 0.6677 0.0015 0.1948; 0.8342 0.2508 0.1901; 0.6687 0.1670 0.4395; 0.8361 0.4150 0.4346; 0.6689 0.0000 0.6905; 0.8348 0.2501 0.6900; 0.6659 0.1781 0.9377; 0.8340 0.4166 0.9413; 0.6696 0.4976 0.1925; 0.8295 0.7505 0.1994; 0.6709 0.6646 0.4343; 0.8344 0.9174 0.4421; 0.6767 0.5043 0.6873; 0.8335 0.7521 0.6913; 0.6607 0.6592 0.9398; 0.8410 0.9216 0.9358"}}, "run_times": ["one phase's search with PET-MAD, and its r²SCAN+rVV10 relaxations in our DFT code, 2 runs (96 atoms): 184 to 188 s each on 8 vCPUs (AMD EPYC).", "one phase's r²SCAN+rVV10 relaxations in our DFT code as a clamped film, with starts and steps from PET-MAD (96 atoms): 139 s on 8 vCPUs (Intel Xeon).", "one route's r²SCAN+rVV10 relaxations and elastic bands in our DFT code, with starts and steps from PET-MAD (96 atoms): 1,047 s on 8 vCPUs (AMD EPYC 9755).", "r²SCAN+rVV10 single points in our DFT code, with a search for lower electronic states and Bader charges (96 atoms): 638 s on 8 vCPUs (AMD EPYC 9755).", "the phases, bands and saddle relaxed again in r²SCAN, in our DFT code, with steps from PET-MAD (96 atoms): 766 s on 8 vCPUs (AMD EPYC 9755).", "r²SCAN single points in our DFT code, with a search for lower electronic states (96 atoms): 274 s on 8 vCPUs (AMD EPYC 9755).", "the phases, bands and saddle relaxed again in PBEsol, in our DFT code, with steps from PET-MAD (96 atoms): 385 s on 8 vCPUs (AMD EPYC 9755).", "PBEsol single points in our DFT code, with a search for lower electronic states (96 atoms): 68 s on 8 vCPUs (AMD EPYC 9755).", "the phases, bands and saddle relaxed again in LDA, in our DFT code, with steps from PET-MAD (96 atoms): 519 s on 8 vCPUs (AMD EPYC 9755).", "LDA single points in our DFT code, with a search for lower electronic states (96 atoms): 84 s on 8 vCPUs (AMD EPYC 9755).", "HSE06 single points in our DFT code, with a search for lower electronic states (96 atoms): 77 s on one H100."]}